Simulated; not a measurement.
{"formula": "AgFe2S3", "space_group": "Cmce", "property": "magnetic ordering temperature, exchange couplings and magnons", "method": {"name": "r²SCAN linear response, with a classical Monte Carlo", "program": "The DFT code and UppASD 6.0.2", "known_error": "On insulators it came within a fifth of the measured ordering temperature for 10 of 16 in our first test, but within a quarter for only 3 of 11 in a second, where it gave 0.5 to 5 times the measured one."}, "notes": ["The spins are turned slightly, with all the electrons free to relax, and the energy is mapped on E = −Σ J e·e over pairs of unit vectors, so a positive J favours parallel spins.", "The magnons are from linear spin-wave theory without anisotropy.", "The response is on a k-mesh of 75 points, with 252 empty bands and a smearing of 0.05 eV.", "The Curie–Weiss temperature is much rougher than an ordering temperature, and can have the wrong sign where couplings compete.", "A coupling's neighbours are the number of such pairs that an atom of its first site has, on average.", "With the same couplings, quantum spins S would have mean-field and Curie–Weiss temperatures (S + 1)/S times as large as these classical ones.", "For Cr, Mn, Fe and Ni, r²SCAN's couplings are about 1.1 to 1.7 times too strong (judging by Alaei et al., arXiv:2504.15764). Classical spins order too low, which partly hides that in the temperature.", "The remaining notes are on the crystal's structure and ground state.", "A real form can lie above another if it is made at high pressure or temperature. DFT can also misrank two forms, as r²SCAN puts rutile above anatase, and hcp Co above bcc.", "r²SCAN's large moments can open a gap in a chalcogenide or pnictide of Fe, Co or Ni that is really a metal, as FeSe is, though a real gap may also be over twice as wide.", "r²SCAN can choose the wrong magnetic order, or give one to a crystal that really has none."], "caution": "Some of these results are doubtful; see the notes after them.", "values": {"neel_temperature_K": 872, "mean_field_temperature_K": 1570, "curie_weiss_temperature_K": -1030, "model_keeps_the_order": true, "magnon_bandwidth_meV": 244, "fastest_magnon_speed_km_per_s": 71, "slowest_magnon_speed_km_per_s": 25, "mean_spins_with_what_they_induce_μB": {"Fe": 3.81}, "chief_couplings": [{"pair": "Fe–Fe", "distance_Å": 2.65, "neighbours": 1, "spins": "parallel", "J_meV": 65.0}, {"pair": "Fe–Fe", "distance_Å": 2.82, "neighbours": 1, "spins": "opposed", "J_meV": -144.5}, {"pair": "Fe–Fe", "distance_Å": 3.82, "neighbours": 1, "spins": "opposed", "J_meV": -78.1}, {"pair": "Fe–Fe", "distance_Å": 3.84, "neighbours": 2, "spins": "opposed", "J_meV": -46.8}, {"pair": "Fe–Fe", "distance_Å": 4.65, "neighbours": 1, "spins": "opposed", "J_meV": -3.0}, {"pair": "Fe–Fe", "distance_Å": 6.58, "neighbours": 2, "spins": "parallel", "J_meV": 2.2}, {"pair": "Fe–Fe", "distance_Å": 6.58, "neighbours": 2, "spins": "parallel", "J_meV": 0.5}]}, "structure": {"cell": {"a": 11.589, "b": 6.589, "c": 12.943}, "sites": [["Ag", "8f", 0, 0.1451, 0.1956], ["Fe", "16g", 0.1648, 0.1592, 0.4372], ["S", "8f", 0, 0.2082, 0.876], ["S", "16g", 0.1768, 0.172, 0.6144]], "relaxed_in": "r²SCAN", "starting_structure": "a measured one from the Crystallography Open Database"}, "ground_state": {"method": "r²SCAN", "program": "dft", "energy_above_hull_meV_per_atom": 6, "magnetic_order": "antiferromagnetic"}, "notes_on_the_results": {"notes": ["In this calculation it is an insulator.", "All of one atom's couplings add up to: Fe +406 meV. In such a sum each counts as positive where it favours this order. The model fades them out between 7 and 14 Å, and each sum is of the faded ones, though the chief couplings are given whole. In the model, parallel spins lie 336 meV per spin above this order, with the structure held.", "In the model this order is stable against every small turn, so no spiral, canting or other order lies lower.", "In one direction its order has next to no stiffness, since its layers or chains are hardly coupled or since couplings cancel, and a lone layer or chain of such spins never quite orders. So the Monte Carlo's figure is only an estimate: the temperature at which the order spreads across the finite sample that was simulated, or across one of its layers. Whether and where the real crystal orders would depend on its anisotropy and on quantum fluctuations, which are left out.", "The remaining notes are on the crystal's structure and ground state.", "The crystal lies 6 meV per atom above another structure of this formula, a measured one (COD 9013697) in space group P2_1/c."]}, "run_times": {"this_property": ["r²SCAN single point (24 atoms, 32 k-points, spin-polarised, light settings): 32 s on 4 vCPUs (AMD EPYC).", "r²SCAN single point with exchange couplings (24 atoms, 75 k-points, spin-polarised): 20 min on 16 vCPUs (AMD EPYC).", "UppASD, classical Heisenberg Monte Carlo temperature scan with the model's ground state and spin waves (8 spins and 736 couplings per cell, supercells of some thousands of spins): 2.0 min on 16 vCPUs (AMD EPYC).", "Together these used 6.0 vCPU-hours."]}}